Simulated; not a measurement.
{"formula": "HoRu3B2", "space_group": "P6/mmm", "property": "orbital make-up of the electronic states", "method": {"name": "r²SCAN, with Löwdin's projections of the states", "program": "our DFT code", "known_error": "In our tests on 61 crystals, our DFT code and VASP agreed within 0.05 eV on a centre and 1 point on a share nine times in ten, but another choice of orbitals often changes a share by 10 to 60% of itself, and typically moves a centre by 0.1 eV, or by 0.3 for an early metal's d and 0.7 for a metal's p."}, "notes": ["Our DFT code projects the states on free atoms' orbitals, made orthogonal by Löwdin's method, and our own script averages over energy, so counts and shares are approximate.", "A shell's centre is the mean energy of the middle 80% of its filled states, over all its element's atoms, and its marks are the means around their 10% and 90% points. Its count includes its share of the bonds, so a formally empty shell has one too.", "Energies are from the Fermi level, and states are counted down to −12 eV, or −17 for Ho 5d and B 2p. A shell may have gaps between its marks, so its centre is a mean and needn't be a level. Weight in a distant band can pull a mark far out, and the centre too.", "Densities of states are of both spins, and are converged to about 5%, except beside narrow peaks and in dips. Those at the Fermi level are averaged over about 0.1 eV, so beside a steep edge they take in its tail.", "The rest of the states lies in shells that aren't named, such as most elements' outer s, or in no orbital, as between the atoms. Most metals' empty p shells aren't projected on, so their neighbours' counts and shares take in part of that weight.", "The d shell of Ho is wide enough to take in part of the neighbours' states, so its weight in the filled states and at the Fermi level can be too high.", "The remaining notes are on the crystal's structure and ground state.", "Ho is calculated as trivalent, with its 4f electrons held in the core, so their moment and levels are left out. Its PAW file is pslibrary's, regenerated with an added f projector that was set by agreement with VASP."], "structure": {"cell": {"a": 5.461, "c": 3.014}, "sites": [["Ho", "1a", 0, 0, 0], ["Ru", "3g", 0.5, 0, 0.5], ["B", "2c", "1/3", "2/3", 0]], "relaxed_in": "r²SCAN", "starting_structure": "a measured one from the Crystallography Open Database"}, "values": {"filled_shells": {"Ho 5d": {"electrons_per_atom": 2.0, "centre_eV": -2.4, "lower_mark_eV": -6.0, "upper_mark_eV": -0.6}, "Ru 4d": {"electrons_per_atom": 7.2, "centre_eV": -2.65, "lower_mark_eV": -5.8, "upper_mark_eV": -0.5}, "B 2p": {"electrons_per_atom": 2.4, "centre_eV": -3.91, "lower_mark_eV": -6.0, "upper_mark_eV": -1.3}}, "states_at_the_fermi_level_per_eV_per_atom": 0.59, "mean_states_per_eV_per_atom_in_ranges_from_the_fermi_level": {"−1.5 to 0 eV": 1.0, "−0.3 to 0 eV": 0.68, "0 to 0.3 eV": 0.59, "0 to 1.5 eV": 0.38}, "shares_at_the_fermi_level_percent": {"Ru 4d": 85, "B 2p": 7, "Ho 5d": 4, "the rest": 4}, "states_at_the_fermi_level_per_eV_per_atom_of_its_element": {"Ho 5d": 0.14, "Ru 4d": 1.01, "B 2p": 0.13}}, "ground_state": {"method": "r²SCAN", "program": "our DFT code", "energy_above_hull_meV_per_atom": 0, "magnetic_order_without_4f_moments": "none"}, "notes_on_the_results": {"notes": ["Within 1.5 eV of the Fermi level the density of states, per eV and atom and averaged over about 0.1 eV, is highest (1.38) at −1.15 eV. It stays above half of that from −1.78 to −0.18 eV, which reaches beyond those 1.5 eV. Within 1.5 eV of the Fermi level it is lowest (0.22) at +0.75 eV."]}, "run_times": {"this_property": ["Our DFT code, r²SCAN single point with density of states (6 atoms, 768 k-points, 4,312-point k-mesh for the density of states): 26 s on 4 vCPUs (AMD EPYC)."]}}